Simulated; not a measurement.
{"formula": "Cu2AlF6", "space_group": "Pnnm", "property": "refractive index and optical absorption", "method": {"name": "r²SCAN by independent particles, moved to HSE06's gap, without excitons, local fields, phonons or spin–orbit coupling", "program": "dft"}, "notes": ["Coordinates of k are in the reciprocal axes of the conventional cell.", "The remaining notes are on the crystal's structure and ground state.", "r²SCAN can choose the wrong magnetic order, or give one to a crystal that really has none."], "caution": "Some of these results are doubtful; see the notes after them.", "values": {"refractive_index_at_589_nm": null, "onset_of_direct_absorption_at_1_per_μm_eV": null}, "structure": {"cell": {"a": 4.883, "b": 5.352, "c": 8.405}, "sites": [["Cu", "4e", 0, 0, 0.194], ["Al", "2c", 0, 0.5, 0], ["F", "4g", 0.1679, 0.1941, 0], ["F", "8h", 0.2244, 0.6215, 0.152]], "relaxed_in": "r²SCAN", "starting_structure": "a calculated one from the Alexandria database"}, "ground_state": {"method": "r²SCAN", "program": "dft", "energy_above_hull_meV_per_atom": 90, "magnetic_order": "ferromagnetic"}, "notes_on_the_results": {"notes": ["The unshifted direct gap is under 0.15 eV. The dipoles grow as one over that gap, and a shift doesn't shrink them, so the absorption near the edge can be far too high. So none of the figures in these notes is given as a value.", "Optical spectrum by independent particles, in the DFT code with r²SCAN, without excitons, local fields, phonons or spin–orbit coupling. Every transition is moved up by 0.42 eV, which makes the least direct gap 0.54 eV, as in HSE06. That is also its band gap, to within 0.02 eV.", "The transition across r²SCAN's least direct gap, at the zone-boundary point k = (0, 0.5, 0.5), is weak: its Kane energy 2|p|²/m is 0.02 eV, as a mean over polarisations (0.00 along a, 0.00 along b and 0.04 along c). Both ends of the gap are degenerate there, and the Kane energy is for one state at one end, summed over those at the other. If their numbers differ, that one state is at the end with fewer. No transition at that point up to 3.0 eV higher has a mean Kane energy of 1 eV. But absorption is strong just above that gap, from transitions at other k-points, so this one doesn't describe the edge, which is given no Kane energy.", "Averaged over polarisations, absorption reaches 1 per μm (10⁴ cm⁻¹) at 0.54 eV, which is 0.02 eV above the band gap of 0.52 eV, and 10 per μm at 0.54 eV. At 589 nm (2.10 eV) it is 0.04 per μm.", "Up to 8 eV, the mean ε₂, smoothed by 0.1 eV, has peaks of 22 at 0.6 eV, 1.2 at 1.3 eV and 0.68 at 6.0 eV.", "With the ions held, the mean permittivity is 8.92 in the static limit, for a long-wave index of 2.99 and a birefringence of 2.917. At 589 nm the mean refractive index is 1.24 (1.42 along a, 1.42 along b and 0.78 along c), with a birefringence of 0.638. That photon's energy lies above the direct gap, so the index there is the real part of a complex one, and can change fast with the wavelength. The mean index rises by 0.2015 from 656 to 486 nm, for an Abbe number of 1.2, which doesn't count, since the crystal absorbs at or near those wavelengths.", "Sunlight (AM1.5G) offers 66.2 mA/cm² above the band gap of 0.52 eV, of which a film 500 nm thick on a mirror, with no reflection at its front, absorbs 37.0. With only the radiative loss of a perfect absorber with that gap, the film's efficiency would be 8.3%.", "The shift exceeds the gap that it corrects, so the strength of the absorption near the edge is uncertain. In a magnet one shift for all transitions is crude, and those within an ion's own shell, which colour many such crystals, are missing.", "The remaining notes are on the crystal's structure and ground state.", "Without a U, the gap in r²SCAN of a compound with moments on an open d shell can be several times too narrow."], "on_the_method": {"known_error": "Our tests don't cover a spectrum that fails its checks."}}, "run_times": {"this_property": ["HSE06 single point with band energies, 4 runs (18 atoms, 54 k-points, spin-polarised): from 64 s (bands at 5 k-points) to 2.0 min (bands at 6 k-points) on 16 vCPUs, summing to 5.7 min.", "PBEsol+U single point, 2 runs (18 atoms, 18 k-points, spin-polarised): 8 to 10 s each on 4 vCPUs (AMD EPYC).", "PBEsol+U search for the lowest filling of the orbitals (18 atoms, 18 k-points, spin-polarised, light settings): 65 s on 4 vCPUs (AMD EPYC).", "HSE06 single point with band energies (18 atoms, 54 k-points, bands at 8 k-points, spin-polarised): 5.3 min on 16 vCPUs (AMD EPYC).", "r²SCAN single point with independent-particle optics, 2 runs (18 atoms, 192 k-points, spin-polarised): 33 s (1 k-point for the optics, 21 empty bands) and 7.2 min (50 empty bands, k·p interpolation between the k-points) on 16 vCPUs (AMD EPYC).", "Together these used 5.1 vCPU-hours."]}}